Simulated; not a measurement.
{"formula": "Na3MoN3", "space_group": "Cc", "property": "relaxed structure and formation energy", "method": {"name": "r²SCAN", "program": "dft", "known_error": "On compounds other than oxides and halides in our tests, it missed measured formation enthalpies by 0.06 eV per atom and volumes by 1.6% on average. Its competing phases and elements may have used any of our builds. Put on one zero, their energies agreed within 0.13 meV per atom in nine of ten, but about one magnetic run in fifty ended in another state."}, "notes": ["A learned potential took the relaxation's first steps, and DFT finished it. No distortion of lower symmetry was looked for, except any that an order of spins or orbitals brings, so the crystal may be unstable against one.", "The hull is built from a list of measured and predicted phases of these elements, in the same method. Most of those were relaxed by a learned potential and then loosely by DFT, which in a few left the potential's cell as it was.", "In our tests the cohesive energies of 22 transition metals missed by 0.4 eV per atom on average, and a compound carries its elements' errors in proportion.", "A label such as Na1 counts that element's sites, in the structure's order.", "The formation energy is relative to bcc Na, bcc Mo and N₂ molecules.", "Our list of phases has no other structure of this formula, so none was compared.", "The gap in r²SCAN is typically 20 to 30% too narrow, by our tests."], "values": {"formation_energy_eV_per_atom": -0.546, "energy_above_hull_meV_per_atom": 0, "cohesive_energy_eV_per_atom": 3.86, "band_gap_eV": 1.86, "gap_is_direct": true, "least_direct_gap_eV": 1.86, "density_g_per_cm3": 3.26, "volume_Å3_per_atom": 15.04, "magnetic_order": "none", "dimensions_of_bonding": 3, "is_polar": true, "nearest_neighbours_Å": {"Mo–N": 1.8, "Na–N": 2.33}, "neighbours": {"Na1": "5 N (4 at 2.33 to 2.53 and 1 at 3.21 Å), 4 Na (1 at 2.96, 1 at 3.00 and 2 at 3.19 Å) and 2 Mo at 3.20 and 3.26 Å", "Na2 and Na4": "5 N at 2.35 to 2.82 Å", "Na3": "5 N (4 at 2.49 to 2.65 and 1 at 3.08 Å), 2 Mo at 3.03 and 3.11 Å and 1 Na at 3.09 Å [1 more N at 3.34 Å]", "Na5": "5 N (4 at 2.41 to 2.62 and 1 at 3.21 Å), 1 Mo at 3.12 Å and 1 Na at 3.15 Å", "Na6": "5 N (4 at 2.42 to 2.60 and 1 at 3.21 Å), 3 Na (1 at 3.00, 1 at 3.14 and 1 at 3.15 Å) and 1 Mo at 3.03 Å [1 more N at 3.44 Å]", "Mo1 and Mo2": "4 N at 1.80 to 1.95 Å [MoN₄ tetrahedron]", "N1": "2 Mo at 1.93 and 1.95 Å (138° apart) and 4 Na (3 at 2.49 to 2.80 and 1 at 3.21 Å)", "N2, N5 and N6": "1 Mo at 1.80 to 1.81 Å and 5 Na at 2.33 to 2.65 Å", "N3": "1 Mo at 1.80 Å and 6 Na (5 at 2.35 to 2.67 and 1 at 3.21 Å)", "N4": "2 Mo at 1.92 and 1.94 Å (148° apart) and 5 Na at 2.48 to 3.21 Å"}, "shortest_distances_of_other_pairs_Å": {"Na–Mo": 3.0, "Mo–Mo": 3.61}, "lowest_mixture_of_other_formulas": [{"formula": "Na15Mo7N19", "space_group": "P-1", "share_of_atoms": 0.651, "formation_energy_eV_per_atom": -0.533, "structure_is_from": "the Materials Project"}, {"formula": "Na6MoN4", "space_group": "P6_3mc", "share_of_atoms": 0.349, "formation_energy_eV_per_atom": -0.405, "structure_is_by_analogy": true}], "energy_above_that_mixture_meV_per_atom": -57}, "structure": {"cell": {"a": 13.651, "b": 10.923, "c": 6.331, "beta": 116.82}, "sites": [["Na", "4a", 0, 0.0166, 0], ["Na", "4a", 0.0179, 0.4788, 0.432], ["Na", "4a", 0.1467, 0.2359, 0.5335], ["Na", "4a", 0.2569, 0.4788, 0.259], ["Na", "4a", 0.2661, 0.036, 0.9712], ["Na", "4a", 0.3858, 0.2897, 0.0401], ["Mo", "4a", 0.1285, 0.2599, 0.9912], ["Mo", "4a", 0.381, 0.2377, 0.5653], ["N", "4a", 0.0292, 0.3037, 0.1198], ["N", "4a", 0.0817, 0.13, 0.7957], ["N", "4a", 0.1381, 0.389, 0.8252], ["N", "4a", 0.2746, 0.2226, 0.2387], ["N", "4a", 0.3441, 0.1342, 0.7401], ["N", "4a", 0.3769, 0.3924, 0.6617]], "relaxed_in": "r²SCAN", "before_relaxation": {"source": "a calculated one from the Materials Project", "space_group": "Cc", "cell": {"a": 13.65, "b": 10.885, "c": 6.328, "beta": 116.9}, "sites": [["Na", "4a", 0, 0.0173, 0], ["Na", "4a", 0.0186, 0.4799, 0.4371], ["Na", "4a", 0.1487, 0.2366, 0.5369], ["Na", "4a", 0.2577, 0.479, 0.2609], ["Na", "4a", 0.2663, 0.0334, 0.9666], ["Na", "4a", 0.3867, 0.289, 0.0422], ["Mo", "4a", 0.1302, 0.2587, 0.9939], ["Mo", "4a", 0.3825, 0.2375, 0.5674], ["N", "4a", 0.0314, 0.3022, 0.124], ["N", "4a", 0.0827, 0.1293, 0.7962], ["N", "4a", 0.1394, 0.3889, 0.829], ["N", "4a", 0.2765, 0.2202, 0.2404], ["N", "4a", 0.3459, 0.1338, 0.7427], ["N", "4a", 0.3766, 0.3928, 0.6616]]}}, "notes_on_the_results": {"notes": ["Through its 5 N, each Na shares edges with 4 to 6 Na and 2 to 3 Mo, and corners with 10 to 12 Na (Na–N–Na 81 to 174°) and 1 to 3 Mo. Through its 4 N, Mo1 shares edges with 7 Na, and corners with 6 Na and 2 Mo (Mo–N–Mo 138 to 148°). Through its 4 N, Mo2 shares edges with 6 Na, and corners with 7 Na and 2 Mo (Mo–N–Mo 138 to 148°).", "The relaxed crystal is itself among the listed phases, one from the Materials Project, and the Materials Project or the COD lists a sample in its space group.", "No moments survive from a start with parallel spins.", "The band gap is direct, at Γ."]}, "run_times": {"relaxation_and_ground_state": ["The learned potential PET-MAD, first guess at the structure, which DFT may not use (28 atoms): 11 s on 4 vCPUs (AMD EPYC).", "r²SCAN single point, 2 runs (28 atoms): 16 s (24 k-points, spin-polarised) and 23 s (96 k-points) on 16 vCPUs (AMD EPYC).", "r²SCAN relaxation (28 atoms, 24 k-points, 6 steps): 16 s on 16 vCPUs (AMD EPYC).", "r²SCAN single point with band energies (28 atoms, 24 k-points, bands at 80 k-points): 27 s on 16 vCPUs (AMD EPYC).", "r²SCAN single point with band energies (28 atoms, 24 k-points, bands at 5 k-points): 20 s on 4 vCPUs (AMD EPYC).", "Together these used 24 vCPU-minutes."]}}